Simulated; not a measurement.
{"formula": "PtCu4Au2", "space_group": "I4/mmm", "property": "relaxed structure and formation energy", "method": {"name": "r²SCAN", "program": "dft", "known_error": "On alloys and other crystals with few anions or none in our tests, it missed measured formation enthalpies by 0.05 eV per atom and volumes by 1.5% on average. Its competing phases and elements may have used any of our builds. Put on one zero, their energies agreed within 0.13 meV per atom in nine of ten, but about one magnetic run in fifty ended in another state."}, "notes": ["A learned potential took the relaxation's first steps, and DFT finished it. No distortion of lower symmetry was looked for, except any that an order of spins or orbitals brings, so the crystal may be unstable against one.", "The values with spin–orbit coupling rest on a further run, with no atom moved. All the others leave it out.", "The hull is built from a list of measured and predicted phases of these elements, in the same method. Most of those were relaxed by a learned potential and then loosely by DFT, which in a few left the potential's cell as it was.", "In our tests the cohesive energies of 22 transition metals missed by 0.4 eV per atom on average, and a compound carries its elements' errors in proportion.", "The states at the Fermi level are averaged over about 0.1 eV.", "The formation energy is relative to fcc Pt, fcc Cu and fcc Au.", "Our list of phases has no other structure of this formula, so none was compared."], "structure": {"cell": {"a": 5.465, "c": 7.118}, "sites": [["Pt", "2a", 0, 0, 0], ["Cu", "8f", 0.25, 0.25, 0.25], ["Au", "4c", 0, 0.5, 0]], "relaxed_in": "r²SCAN", "before_relaxation": {"source": "a calculated one from the Alexandria database", "space_group": "I4/mmm", "cell": {"a": 5.52, "c": 7.233}, "sites": [["Pt", "2a", 0, 0, 0], ["Cu", "8f", 0.25, 0.25, 0.25], ["Au", "4c", 0, 0.5, 0]]}}, "values": {"formation_energy_eV_per_atom": -0.021, "energy_above_hull_meV_per_atom": 91, "cohesive_energy_eV_per_atom": 4.04, "band_gap_eV": 0.0, "states_at_fermi_level_per_eV_per_atom": 0.31, "unenhanced_sommerfeld_coefficient_mJ_per_K2_per_mol_of_atoms": 0.73, "density_g_per_cm3": 13.17, "volume_Å3_per_atom": 15.18, "magnetic_order": "none", "formation_energy_with_spin_orbit_eV_per_atom": -0.025, "band_gap_with_spin_orbit_eV": 0.0, "states_at_fermi_level_with_spin_orbit_per_eV_per_atom": 0.33, "dimensions_of_bonding": 3, "is_polar": false, "nearest_neighbours_Å": {"Cu–Au": 2.63, "Pt–Cu": 2.63}, "neighbours": {"Pt": "8 Cu at 2.63 Å and 4 Au at 2.73 Å [cuboctahedron]", "Cu": "2 Pt at 2.63 Å, 4 Au at 2.63 Å and 4 Cu at 2.73 Å", "Au": "8 Cu at 2.63 Å and 2 Pt at 2.73 Å"}, "shortest_distances_of_other_pairs_Å": {"Au–Au": 3.56}, "lowest_mixture_of_other_formulas": [{"formula": "PtCu6Au5", "space_group": "Immm", "share_of_atoms": 0.571, "formation_energy_eV_per_atom": -0.088, "structure_is_from": "Alexandria"}, {"formula": "PtCu3", "space_group": "Pm-3m", "share_of_atoms": 0.286, "formation_energy_eV_per_atom": -0.158, "structure_is_from": "the Materials Project"}, {"formula": "PtCu3Au2", "space_group": "Cmmm", "share_of_atoms": 0.143, "formation_energy_eV_per_atom": -0.112, "structure_is_from": "Alexandria"}], "energy_above_that_mixture_meV_per_atom": 91}, "notes_on_the_results": {"notes": ["No lower state came from starting with parallel spins."]}, "run_times": {"relaxation_and_ground_state": ["The learned potential PET-MAD, first guess at the structure, which DFT may not use (7 atoms): 12 s on 4 vCPUs (Intel Xeon).", "r²SCAN single point, 5 runs (7 atoms): from 9 s (5×5×5 k-mesh, spin-polarised) to 23 s (10×10×10 k-mesh) on 4 vCPUs (Intel Xeon), summing to 72 s.", "r²SCAN relaxation (7 atoms, 7×7×7 k-mesh, 6 steps): 20 s on 4 vCPUs (Intel Xeon).", "r²SCAN relaxation (7 atoms, 10×10×10 k-mesh, 5 steps): 11 s on 16 vCPUs (Intel Xeon).", "r²SCAN single point with band energies (7 atoms, 432 k-points, bands at 194 k-points): 29 s on 4 vCPUs (Intel Xeon).", "r²SCAN single point with density of states (7 atoms, 6×6×6 k-mesh, 12×12×12 k-mesh for the density of states): 35 s on 4 vCPUs (Intel Xeon).", "r²SCAN+SOC single point with density of states (7 atoms, 6×6×6 k-mesh, 12×12×12 k-mesh for the density of states): 18 s on 16 vCPUs (Intel Xeon).", "Together these used 19 vCPU-minutes."]}}